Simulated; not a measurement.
{"formula": "Hf3TiAl8", "space_group": "R3m", "property": "relaxed structure and formation energy", "method": {"name": "r²SCAN", "program": "dft", "known_error": "On alloys and other crystals with few anions or none in our tests, it missed measured formation enthalpies by 0.05 eV per atom and volumes by 1.5% on average. Its competing phases and elements may have used any of our builds. Put on one zero, their energies agreed within 0.13 meV per atom in nine of ten, but about one magnetic run in fifty ended in another state."}, "notes": ["A learned potential took the relaxation's first steps, and DFT finished it. No distortion of lower symmetry was looked for, except any that an order of spins or orbitals brings, so the crystal may be unstable against one.", "The values with spin–orbit coupling rest on a further run, with no atom moved. All the others leave it out.", "The hull is built from a list of measured and predicted phases of these elements, in the same method. Most of those were relaxed by a learned potential and then loosely by DFT, which in a few left the potential's cell as it was.", "In our tests the cohesive energies of 22 transition metals missed by 0.4 eV per atom on average, and a compound carries its elements' errors in proportion.", "The states at the Fermi level are averaged over about 0.1 eV.", "A label such as Hf1 counts that element's sites, in the structure's order.", "The formation energy is relative to hcp Hf, ω-Ti (lower in r²SCAN than its usual form) and fcc Al.", "Our list of phases has no other structure of this formula, so none was compared."], "structure": {"cell": {"a": 5.226, "c": 25.577}, "sites": [["Hf", "3a", 0, 0, 0], ["Hf", "3a", 0, 0, 0.126], ["Hf", "3a", 0, 0, 0.5015], ["Ti", "3a", 0, 0, 0.6258], ["Al", "3a", 0, 0, 0.3132], ["Al", "3a", 0, 0, 0.8134], ["Al", "9b", 0.1669, 0.8331, 0.3961], ["Al", "9b", 0.1666, 0.8334, 0.8971]], "relaxed_in": "r²SCAN", "before_relaxation": {"source": "a calculated one from the Alexandria database", "space_group": "R3m", "cell": {"a": 5.25, "c": 25.691}, "sites": [["Hf", "3a", 0, 0, 0], ["Hf", "3a", 0, 0, 0.1258], ["Hf", "3a", 0, 0, 0.5015], ["Ti", "3a", 0, 0, 0.6255], ["Al", "3a", 0, 0, 0.313], ["Al", "3a", 0, 0, 0.8133], ["Al", "9b", 0.1669, 0.8331, 0.396], ["Al", "9b", 0.1665, 0.8335, 0.897]]}}, "values": {"formation_energy_eV_per_atom": -0.475, "energy_above_hull_meV_per_atom": 26, "cohesive_energy_eV_per_atom": 4.85, "band_gap_eV": 0.0, "states_at_fermi_level_per_eV_per_atom": 0.23, "unenhanced_sommerfeld_coefficient_mJ_per_K2_per_mol_of_atoms": 0.54, "density_g_per_cm3": 6.58, "volume_Å3_per_atom": 16.8, "magnetic_order": "none", "formation_energy_with_spin_orbit_eV_per_atom": -0.476, "band_gap_with_spin_orbit_eV": 0.0, "states_at_fermi_level_with_spin_orbit_per_eV_per_atom": 0.24, "dimensions_of_bonding": 3, "is_polar": true, "nearest_neighbours_Å": {"Al–Al": 2.6, "Hf–Al": 3.03, "Ti–Al": 3.05}, "neighbours": {"Hf1": "12 Al (3 at 3.03, 3 at 3.06 and 6 at 3.07 Å), 3 Ti at 3.19 Å and 1 Hf at 3.22 Å", "Hf2": "12 Al (3 at 3.06 and 9 at 3.07 Å) and 4 Hf (3 at 3.20 and 1 at 3.22 Å)", "Hf3": "12 Al (6 at 3.06, 3 at 3.07 and 3 at 3.09 Å), 1 Ti at 3.18 Å and 3 Hf at 3.20 Å", "Ti": "12 Al (3 at 3.05 and 9 at 3.06 Å) and 4 Hf (1 at 3.18 and 3 at 3.19 Å)", "Al1": "6 Al (3 at 2.60 and 3 at 2.61 Å), 3 Hf at 3.06 Å and 3 Ti at 3.06 Å [icosahedron]", "Al2": "6 Al at 2.62 Å and 6 Hf (3 at 3.06 and 3 at 3.07 Å) [icosahedron]", "Al3": "6 Al (3 at 2.61 and 3 at 2.62 Å), 1 Ti at 3.05 Å and 5 Hf (4 at 3.07 and 1 at 3.09 Å) [icosahedron]", "Al4": "6 Al (1 at 2.60, 4 at 2.61 and 1 at 2.62 Å), 4 Hf (1 at 3.03, 2 at 3.06 and 1 at 3.07 Å) and 2 Ti at 3.06 Å [icosahedron]"}, "lowest_mixture_of_other_formulas": [{"formula": "HfAl2", "space_group": "P6_3/mmc", "share_of_atoms": 0.75, "formation_energy_eV_per_atom": -0.512, "structure_is_from": "the Materials Project"}, {"formula": "TiAl2", "space_group": "I4_1/amd", "share_of_atoms": 0.25, "formation_energy_eV_per_atom": -0.471, "structure_is_from": "the Materials Project"}], "energy_above_that_mixture_meV_per_atom": 26}, "notes_on_the_results": {"notes": ["No lower state came from starting with parallel or opposed spins.", "It has no gap, as the valence and conduction bands overlap, by at least 0.60 eV.", "With spin–orbit coupling it has no gap, as the valence and conduction bands overlap by at least 0.58 eV. Without it there is none, as they overlap by at least 0.60 eV. The two overlaps come from different k-points, so a change in them needn't all be the coupling's."]}, "run_times": {"relaxation_and_ground_state": ["The learned potential PET-MAD, first guess at the structure, which DFT may not use (12 atoms): 16 s on 4 vCPUs (AMD EPYC).", "r²SCAN single point, 7 runs (12 atoms): from 10 s (196 k-points, light settings) to 22 s (500 k-points) on 4 vCPUs (AMD EPYC), summing to 1.9 min.", "r²SCAN single point, 3 runs (24 atoms, spin-polarised, light settings): from 16 s (98 k-points) to 28 s (100 k-points) on 16 vCPUs (AMD EPYC), summing to 71 s.", "r²SCAN relaxation (12 atoms, 196 k-points, 5 steps): 11 s on 16 vCPUs (AMD EPYC).", "r²SCAN single point with band energies, 2 runs (12 atoms, 256 k-points): 14 s (bands at 150 k-points) and 18 s (bands at 398 k-points) on 16 vCPUs (AMD EPYC).", "r²SCAN single point with band energies, 2 runs (12 atoms, 256 k-points): 27 s (bands at 15 k-points) and 43 s (bands at 48 k-points) on 4 vCPUs (Intel Xeon).", "r²SCAN single point with density of states (12 atoms, 108 k-points, 864-point k-mesh for the density of states): 10 s on 16 vCPUs (AMD EPYC).", "r²SCAN+SOC single point with density of states (12 atoms, 108 k-points, 864-point k-mesh for the density of states): 27 s on 16 vCPUs (AMD EPYC).", "r²SCAN+SOC single point with band energies (12 atoms, 108 k-points, bands at 10 k-points): 10 s on 16 vCPUs (AMD EPYC).", "Together these used 56 vCPU-minutes."]}}